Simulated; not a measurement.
{"formula": "LaCoRhSi2", "space_group": "I-4m2", "property": "plasma frequency and Fermi velocity", "method": {"name": "r²SCAN", "program": "The DFT code and BoltzTraP2 26.3.1", "known_error": "In our tests on 28 metals, its plasma frequencies missed the measured ones by 13% in the median and were mostly too high, most of all in the magnets Fe and FeSn, at 1.7 and 2.6 times the measured."}, "notes": ["BoltzTraP2 interpolated the bands from 538 irreducible k-points. The sums over the Fermi surface are at 300 K, without spin–orbit coupling, averaged over magnetic domains. The plasma frequency is Drude's, unscreened. All electrons are taken to have one mean free path λ, which isn't calculated. Correlations that make electrons heavier are left out.", "These are the figures of the magnetic order that is given, and can change much with that order.", "The remaining notes are on the crystal's structure and ground state.", "r²SCAN puts the magnetic metals Cr, Fe and Co too low in energy beside many of their compounds, so one that has been made can seem unstable, most of all where that element is among its competing phases."], "caution": "The crystal's structure or ground state is in some doubt; see the notes after the results.", "structure": {"cell": {"a": 4.121, "c": 10.06}, "sites": [["La", "2a", 0, 0, 0], ["Co", "2c", 0, 0.5, 0.25], ["Rh", "2d", 0, 0.5, 0.75], ["Si", "4e", 0, 0, 0.3641]], "relaxed_in": "r²SCAN", "starting_structure": "a calculated one from the Alexandria database"}, "values": {"plasma_frequency_eV": 3.56, "rms_fermi_velocity_1e5_m_per_s": 3.94, "resistivity_times_mean_free_path_1e-16_ohm_m2": 16.1, "lowest_plasma_frequency_eV": 3.28, "highest_plasma_frequency_eV": 4.05, "resistivity_times_mean_free_path_along_best_axis_1e-16_ohm_m2": 13.0, "resistivity_times_mean_free_path_along_worst_axis_1e-16_ohm_m2": 18.3}, "ground_state": {"method": "r²SCAN", "program": "dft", "energy_above_hull_meV_per_atom": 17, "magnetic_order": "antiferromagnetic"}, "notes_on_the_results": {"notes": ["The plasma frequency is 3.28 eV in the ab plane and 4.05 along c, with a root mean square of 3.56. On their own k-mesh, these sums have 0.53 states per eV and atom at the Fermi level.", "The resistivity times λ is 18.3 × 10⁻¹⁶ Ω m² in the ab plane and 13.0 along c, with a harmonic mean of 16.1.", "The remaining notes are on the crystal's structure and ground state.", "Only some starts reach its moments, and DFT often gives such a metal moments that the real one lacks, so this one's may not be real."]}, "run_times": {"this_property": ["r²SCAN single point with band energies, 5 runs (10 atoms, 576 k-points, spin-polarised): from 23 s (bands at 84 k-points) to 57 s (bands at 320 k-points) on 16 vCPUs (AMD EPYC), summing to 3.6 min.", "BoltzTraP2, band interpolation and Boltzmann transport, 3 runs (10 atoms, 12 bands): from 6 s (84 irreducible k-points) to 6 s (538 irreducible k-points) on 4 vCPUs (AMD EPYC), summing to 18 s.", "Together these used 59 vCPU-minutes."]}}